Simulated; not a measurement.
{"formula": "TmNiGe3", "space_group": "Cmmm", "property": "Bader charges", "method": {"name": "r²SCAN, with Bader's analysis of the density", "program": "our DFT code", "known_error": "In our tests on ten compounds of lanthanides with 4f in the core, our DFT code's charge on the lanthanide was 0.03 to 0.08 e higher than VASP's, and no other element's differed by more."}, "notes": ["Sites are numbered by element in the order of the structure's list, and are given only where an element's atoms differ by 0.05 e or more.", "A Bader charge is not an oxidation state: in a salt it's usually smaller, and in an alloy it also counts how the atoms share the space.", "Our own script averages the atoms' charges, and gives any maximum of the density on a bond between two like atoms of a non-metal or metalloid to those atoms.", "Electrons between the atoms, as in an electride, count as an atom's unless the density has a maximum there.", "The remaining notes are on the crystal's structure and ground state.", "Tm is calculated as trivalent, with its 4f electrons held in the core, so their moment and levels are left out. Its PAW file is pslibrary's, regenerated with an added f projector that was set by agreement with VASP."], "values": {"mean_charges_e": {"Tm": 1.63, "Ni": -0.57, "Ge": -0.35}, "charges_of_unlike_sites_e": {"Ge1": -0.1, "Ge2": -0.11, "Ge3": -0.85}, "mean_basin_volumes_Å3": {"Tm": 15.6, "Ni": 13.9, "Ge": 19.2}}, "structure": {"cell": {"a": 4.047, "b": 21.379, "c": 4.031}, "sites": [["Tm", "4i", 0, 0.1683, 0], ["Ni", "4j", 0, 0.3889, 0.5], ["Ge", "4i", 0, 0.4426, 0], ["Ge", "4j", 0, 0.0577, 0.5], ["Ge", "4j", 0, 0.2832, 0.5]], "relaxed_in": "r²SCAN", "starting_structure": "a calculated one from the Materials Project"}, "ground_state": {"method": "r²SCAN", "program": "our DFT code", "energy_above_hull_meV_per_atom": 0, "magnetic_order_without_4f_moments": "none"}, "run_times": {"this_property": ["Our DFT code, r²SCAN single point with Bader charges (10 atoms, 528 k-points): 39 s on 4 vCPUs (AMD EPYC)."]}}